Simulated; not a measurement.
{"formula": "Ba3LaV3O12", "space_group": "Cm", "property": "refractive index and optical absorption", "method": {"name": "r²SCAN by independent particles, moved to HSE06's gap, without excitons, local fields, phonons or spin–orbit coupling", "program": "dft", "known_error": "In our tests on 54 crystals with direct gaps over 1.2 eV, it missed the refractive index measured below the gap by 3% on average, while Abbe numbers were about a quarter too high, and absorption near the edge was often only half the measured."}, "notes": ["r²SCAN misplaces the f levels of La, so the transitions from or to them are unreliable.", "The onsets share the error of HSE06's gap. In our tests on 35 oxides of early transition metals to which it gave over 4 eV, HSE06's gap was always wider than the measured one, mostly an edge of absorption, by 1.0 eV on average.", "Coordinates of k are in the reciprocal axes of the conventional cell.", "The remaining notes are on the crystal's structure and ground state.", "In our tests on thirteen oxides of pentavalent V, the gap in r²SCAN was from 13% narrower than the measured one to 30% wider, and more often wider."], "values": {"refractive_index_at_long_wavelengths": 1.98, "electronic_permittivity": 3.93, "refractive_index_at_589_nm": 2.03, "refractive_index_at_589_nm_by_polarisation": {"along b": 2.01, "at 43° from a": 2.02, "at 47° from c": 2.05}, "birefringence_at_long_wavelengths": 0.035, "birefringence_at_589_nm": 0.038, "abbe_number": 31, "onset_of_direct_absorption_at_1_per_μm_eV": 5.14, "onset_above_band_gap_eV": 0.15, "onset_of_direct_absorption_at_10_per_μm_eV": 5.38, "direct_absorption_at_589_nm_per_μm": 0, "efficiency_of_an_ideal_solar_cell_0.5_μm_thick_by_direct_absorption_percent": 0.0}, "structure": {"cell": {"a": 21.963, "b": 5.66, "c": 9.523, "beta": 93.64}, "sites": [["Ba", "2a", 0, 0, 0], ["Ba", "2a", 0.0573, 0, 0.6491], ["Ba", "2a", 0.1938, 0, 0.004], ["Ba", "2a", 0.3953, 0, 0.985], ["Ba", "2a", 0.539, 0, 0.3088], ["Ba", "2a", 0.8643, 0, 0.6476], ["La", "2a", 0.3187, 0, 0.3281], ["La", "2a", 0.6802, 0, 0.6362], ["V", "2a", 0.1414, 0, 0.3542], ["V", "2a", 0.2597, 0, 0.6536], ["V", "2a", 0.4605, 0, 0.6546], ["V", "2a", 0.5935, 0, 0.9654], ["V", "2a", 0.8002, 0, 0.0057], ["V", "2a", 0.9224, 0, 0.3119], ["O", "2a", 0.0875, 0, 0.2183], ["O", "2a", 0.189, 0, 0.7146], ["O", "2a", 0.2122, 0, 0.2906], ["O", "2a", 0.3138, 0, 0.785], ["O", "2a", 0.3987, 0, 0.529], ["O", "2a", 0.5212, 0, 0.0284], ["O", "2a", 0.5305, 0, 0.5881], ["O", "2a", 0.6436, 0, 0.1045], ["O", "2a", 0.7452, 0, 0.8655], ["O", "2a", 0.8495, 0, 0.3638], ["O", "2a", 0.8705, 0, 0.9397], ["O", "2a", 0.9701, 0, 0.4585], ["O", "4b", 0.1032, 0.2531, 0.8655], ["O", "4b", 0.129, 0.2411, 0.4594], ["O", "4b", 0.2648, 0.2487, 0.5512], ["O", "4b", 0.2972, 0.2461, 0.104], ["O", "4b", 0.436, 0.2546, 0.2129], ["O", "4b", 0.4569, 0.2408, 0.7615]], "relaxed_in": "r²SCAN", "starting_structure": "a calculated one from the Materials Project"}, "ground_state": {"method": "r²SCAN", "program": "dft", "energy_above_hull_meV_per_atom": 49, "magnetic_order": "none"}, "notes_on_the_results": {"notes": ["Every transition is moved up by 1.21 eV, which makes the least direct gap 5.00 eV, as in HSE06. That is also its band gap, to within 0.02 eV. The calculated cell is nearly 3 copies of a smaller one, whose bands it folds together, so the least direct gap here may be an indirect gap of that smaller cell.", "The transition across r²SCAN's least direct gap, at a point near k = (0, 0, 0.22) in this cell's folded zone, is forbidden or nearly so: its Kane energy 2|p|²/m is under 0.01 eV. The first transition at that point whose mean Kane energy is 1 eV or more lies 0.74 eV higher.", "The polarisations' onsets lie close together: their spread, from where one reaches 1 per μm to where all do, is 0.05 eV.", "Up to 12 eV, the mean ε₂, smoothed by 0.1 eV, has peaks of 4.9 at 5.9 eV and 6.1 at 8.9 eV."]}, "run_times": {"this_property": ["HSE06 single point with band energies (38 atoms, 10 k-points, bands at 7 k-points): 77 s on 16 vCPUs (AMD EPYC).", "r²SCAN single point with independent-particle optics (38 atoms, 36 k-points, 358 bands, k·p interpolation between the k-points): 1.8 min on 16 vCPUs (AMD EPYC).", "r²SCAN single point with independent-particle optics (38 atoms, 36 k-points, 1 k-point for the optics, 152 empty bands): 61 s on 16 vCPUs (AMD EPYC).", "Together these used 66 vCPU-minutes."]}}